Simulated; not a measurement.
{"formula": "AgAlBr4", "space_group": "P-42c", "property": "band gap", "method": {"name": "HSE06, without phonons or spin–orbit coupling, but for the values that name the coupling", "program": "dft"}, "values": {"band_gap_eV": 4.37, "gap_type": "indirect", "valence_top_at": "M", "conduction_bottom_at": "Γ", "least_direct_gap_eV": 4.56, "least_direct_gap_at": "Γ", "band_gap_with_spin_orbit_eV": 4.35}, "structure": {"cell": {"a": 5.866, "c": 11.084}, "sites": [["Ag", "2e", 0, 0, 0], ["Al", "2b", 0.5, 0, 0.25], ["Br", "8n", 0.2482, 0.2842, 0.6342]], "relaxed_in": "r²SCAN+rVV10", "starting_structure": "a calculated one, made by putting other elements into a structure from the Materials Project or the Crystallography Open Database and relaxing it with the learned potential PET-OMat"}, "ground_state": {"method": "r²SCAN+rVV10", "program": "dft", "energy_above_hull_meV_per_atom": 0, "band_gap_eV": 3.51, "magnetic_order": "none"}, "notes_on_the_results": {"notes": ["The gap with spin–orbit coupling is HSE06's, less the 0.02 eV that the coupling takes from the gap in r²SCAN on this structure."], "on_the_method": {"known_error": "In our tests on ten ionic halides to which it gave 4 to 6 eV, HSE06 was 1.1 to 2.6 eV narrower than the measured band gap."}}, "run_times": {"this_property": ["HSE06 single point with band energies (12 atoms, 18 k-points, bands at 5 k-points): 21 s on 16 vCPUs (AMD EPYC).", "r²SCAN single point, 2 runs (12 atoms): 5 s (32 k-points) and 16 s (100 k-points) on 4 vCPUs.", "r²SCAN single point with band energies (12 atoms, 32 k-points, bands at 42 k-points): 6 s on 16 vCPUs (AMD EPYC).", "r²SCAN single point with band energies (12 atoms, 32 k-points, bands at 6 k-points): 15 s on 4 vCPUs (Intel Xeon Platinum 8488C).", "r²SCAN+SOC single point with band energies (12 atoms, 32 k-points, with a search for the band edges over many further k-points): 26 s on 16 vCPUs (AMD EPYC).", "Together these used 17 vCPU-minutes.", "Of these, the runs added for a study of the band edges with spin–orbit coupling (methods run: r²SCAN, r²SCAN+SOC) used 11 vCPU-minutes.", "A calculation may also rest on runs that weren't added for it."]}}